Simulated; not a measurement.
{"formula": "Ba2SrUO6", "space_group": "R-3", "property": "orbital make-up of the electronic states", "method": {"name": "r²SCAN, with Löwdin's projections of the states", "program": "our DFT code", "known_error": "In our tests on 61 crystals, our DFT code and VASP agreed within 0.05 eV on a centre and 1 point on a share nine times in ten, but another choice of orbitals often changes a share by 10 to 60% of itself, and typically moves a centre by 0.1 eV, or by 0.3 for an early metal's d and 0.7 for a metal's p."}, "notes": ["Our DFT code projects the states on free atoms' orbitals, made orthogonal by Löwdin's method, and our own script averages over energy, so counts and shares are approximate.", "A shell's centre is the mean energy of the middle 80% of its filled states, over all its element's atoms, and its marks are the means around their 10% and 90% points. Its count includes its share of the bonds, so a formally empty shell has one too.", "What a shell has below the lowest energy that is counted, as in the 2s bands of N, O and F, is left out, so its count can be short.", "Energies are from the valence-band top, and states are counted down to −12 eV, or −17 for Ba 5p. A shell may have gaps between its marks, so its centre is a mean and needn't be a level. Weight in a distant band can pull a mark far out, and the centre too.", "In reality the 5f states of U are much changed by spin–orbit coupling and by correlation, which are left out, so their figures are only a rough guide.", "The shares of the highest filled and the lowest empty state are means over any states that are degenerate with them. Those within 0.3 eV can differ, since a flatter band nearby can outweigh that state.", "The rest of the states lies in shells that aren't named, such as most elements' outer s, or in no orbital, as between the atoms. Most metals' empty p shells aren't projected on, so their neighbours' counts and shares take in part of that weight.", "The empty d shells of Ba and Sr are projected on for the shares, and not for the counts.", "The d shells of Ba, Sr and U are wide enough to take in part of the neighbours' states, so their weight in the filled states can be too high.", "These states are calculated without spin–orbit coupling, which would split Ba 5p.", "The remaining notes are on the crystal's structure and ground state.", "A real form can lie above another if it is made at high pressure or temperature. DFT can also misrank two forms, as r²SCAN puts rutile above anatase, and hcp Co above bcc.", "Where empty 5f levels set the gap, that in r²SCAN can be far narrower than a hybrid functional's, and we haven't tested it against measurement.", "With spin–orbit coupling a gap in r²SCAN is usually too narrow, so it needn't be nearer the real one than the gap without."], "caution": "The crystal's structure or ground state is in some doubt; see the notes after the results.", "structure": {"cell": {"a": 6.331, "c": 15.067}, "sites": [["Ba", "6c", 0, 0, 0.2539], ["Sr", "3a", 0, 0, 0], ["U", "3b", 0, 0, 0.5], ["O", "18f", 0.0352, 0.4366, 0.246]], "relaxed_in": "r²SCAN", "starting_structure": "a calculated one from the Materials Project"}, "values": {"filled_shells": {"Ba 5p": {"electrons_per_atom": 5.9, "centre_eV": -10.81, "lower_mark_eV": -11.0, "upper_mark_eV": -10.3}, "U 6d": {"electrons_per_atom": 1.8, "centre_eV": -2.67, "lower_mark_eV": -4.5, "upper_mark_eV": -2.3}, "U 5f": {"electrons_per_atom": 2.5, "centre_eV": -1.52, "lower_mark_eV": -2.0, "upper_mark_eV": -0.3}, "O 2p": {"electrons_per_atom": 4.9, "centre_eV": -1.54, "lower_mark_eV": -2.8, "upper_mark_eV": -0.3}}, "shares_within_0.3_eV_of_the_valence_band_top_percent": {"O 2p": 82, "U 5f": 7, "Ba 5d": 2, "Sr 4d": 1, "the rest": 9}, "shares_within_0.3_eV_of_the_conduction_band_bottom_percent": {"U 5f": 98, "Ba 5d": 1}, "shares_of_the_highest_filled_state_percent": {"O 2p": 79, "U 5f": 10, "the rest": 10}, "shares_of_the_lowest_empty_state_percent": {"U 5f": 98, "Ba 5d": 1}}, "ground_state": {"method": "r²SCAN", "program": "our DFT code", "energy_above_hull_meV_per_atom": 7, "magnetic_order": "none"}, "notes_on_the_results": {"notes": ["The highest energy at which Ba 5p holds most of the states is −10.61 eV, and the next band begins 7.40 eV above that.", "The remaining notes are on the crystal's structure and ground state.", "The crystal lies 7 meV per atom above another structure of this formula, one from the Materials Project in space group P2_1/c."]}, "run_times": {"this_property": ["Our DFT code, r²SCAN single point with density of states, 2 runs (10 atoms, 5×5×5 k-mesh, 11×11×11 k-mesh for the density of states): 24 s each on 16 vCPUs (AMD EPYC).", "Of these, the runs added for the analysis of the shells (methods run: r²SCAN) used 6.4 vCPU-minutes.", "Of these, the runs added for the analysis of the band edges (methods run: r²SCAN) used 6.4 vCPU-minutes.", "A calculation may also rest on runs that weren't added for it."]}}